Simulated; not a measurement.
{"formula": "RbLiPbI4", "space_group": "P2_1/m", "property": "Bader charges", "method": {"name": "r²SCAN+rVV10, with Bader's analysis of the density", "program": "our DFT code", "known_error": "In our tests on over 100 crystals, our DFT code's and VASP's mean charges of an element differed by 0.01 e in the median, and by about 0.3 e at most, in perchlorates, where our DFT code's match a calculation with all the electrons."}, "notes": ["A Bader charge is not an oxidation state: in a salt it's usually smaller, and in an alloy it also counts how the atoms share the space.", "Our own script averages the atoms' charges, and gives any maximum of the density on a bond between two like atoms of a non-metal or metalloid to those atoms.", "The values leave out spin–orbit coupling.", "The remaining notes are on the crystal's structure and ground state.", "Without spin–orbit coupling, the gap in r²SCAN+rVV10 of a halide of Tl or Pb is typically about 10% too narrow.", "With spin–orbit coupling a gap in r²SCAN+rVV10 is usually too narrow, so it needn't be nearer the real one than the gap without."], "structure": {"cell": {"a": 7.458, "b": 7.98, "c": 9.762, "beta": 109.1}, "sites": [["Rb", "2e", 0.2265, 0.25, 0.0538], ["Li", "2e", 0.7747, 0.25, 0.6813], ["Pb", "2e", 0.2293, 0.25, 0.5566], ["I", "2e", 0.5486, 0.25, 0.4071], ["I", "2e", 0.5737, 0.25, 0.8639], ["I", "4f", 0.0233, 0.5082, 0.7236]], "relaxed_in": "r²SCAN+rVV10", "starting_structure": "a calculated one from the Alexandria database"}, "values": {"mean_charges_e": {"Rb": 0.84, "Li": 0.88, "Pb": 1.06, "I": -0.7}, "mean_basin_volumes_Å3": {"Rb": 30.8, "Li": 3.8, "Pb": 27.6, "I": 52.9}}, "ground_state": {"method": "r²SCAN+rVV10", "program": "our DFT code", "energy_above_hull_meV_per_atom": 45, "magnetic_order": "none"}, "run_times": {"this_property": ["Our DFT code, r²SCAN+rVV10 single point with Bader charges (14 atoms, 72 k-points): 18 s on 16 vCPUs (Intel Xeon)."]}}